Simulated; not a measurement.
{"formula": "BaAs2", "space_group": "Pc", "property": "surface energy and band edges", "of": {"face": "(0 1 1)", "terminations": ["Ba, with As at 0.20 Å and As at 0.73 Å beneath it as cut", "As, with As at 0.11 Å and As at 0.46 Å beneath it as cut"]}, "method": {"name": "r²SCAN+rVV10 on a slab, with HSE06 for the band edges that are marked so", "program": "dft", "known_error": "We haven't tested such a face's values against measurement."}, "notes": ["The surface stress is rough: in our test on one face of a metal, it went from 0.8 to 1.9 N/m with the mesh and the thickness.", "The slab's two sides differ, so its energy and stress are their means, and any pair of numbers is in the order of the terminations.", "The slab is bare and stoichiometric. A learned potential (PET-OMat) chose its cut and starting positions, from which r²SCAN+rVV10 relaxed it, with its middle held. A reconstruction may have been missed."], "caution": "Some of these results are doubtful; see the notes after them.", "structure": {"cell": {"a": 6.58, "b": 12.606, "c": 8.099, "beta": 127.96}, "sites": [["Ba", "2a", 0, 0.0771, 0], ["Ba", "2a", 0.2791, 0.2741, 0.5697], ["Ba", "2a", 0.5516, 0.4163, 0.2027], ["As", "2a", 0.1051, 0.4885, 0.2394], ["As", "2a", 0.4305, 0.0777, 0.9055], ["As", "2a", 0.5727, 0.1083, 0.4622], ["As", "2a", 0.7189, 0.155, 0.2526], ["As", "2a", 0.8529, 0.3439, 1.0026], ["As", "2a", 0.898, 0.3467, 0.7138]], "relaxed_in": "r²SCAN+rVV10", "starting_structure": "a measured one from the Crystallography Open Database", "slab": {"atoms": 54, "thickness_A": 17.1, "surface_cell": {"a": 6.58, "b": 14.22, "gamma": 83.5}}}, "values": {"mean_surface_energy_J_per_m2": 0.65, "ionisation_energy_eV": null, "electron_affinity_eV": null, "mean_tensile_surface_stress_averaged_over_directions_N_per_m": 0.9, "outer_atoms_move_out_from_slab_middle_A": [{"Ba": -0.16}, {"As": -0.21}]}, "ground_state": {"method": "r²SCAN+rVV10", "program": "dft", "energy_above_hull_meV_per_atom": 0, "magnetic_order": "none"}, "notes_on_the_results": {"notes": ["Once relaxed, the slab seems to have an electric field inside, which tilts its levels from one face to the other. So its levels are unreliable, and aren't given as values.", "Relaxing forms new As–As bonds of 2.47 Å in place of severed ones.", "The slab has no gap, because its faces have states of their own or charge passes between them. Moments or a larger reconstruction could open a gap and lower the energy.", "The cut breaks 17.2 Ba–As (3.25 to 3.76 Å) and 2.2 As–As (2.43 to 2.53 Å) bonds per nm², besides 2.2 Ba–As (3.93 to 3.95 Å) contacts, for the two new faces together.", "Another cut of this face gives 0.65 J/m², as the mean of its two sides.", "The remaining notes are on the crystal's structure and ground state.", "At its size, the gap in r²SCAN+rVV10 is typically 20 to 40% too narrow, by our tests, and can be under half the real one."]}, "run_times": {"this_property": ["The learned potential PET-OMat, first guess at the structure, which DFT may not use (18 atoms): 10 s on 4 vCPUs (AMD EPYC).", "The learned potential PET-OMat, screening and relaxations of candidate slabs, 3 runs (at most 128 atoms): from 2.0 min (1 face) to 9.0 min (16 faces) on 16 vCPUs (AMD EPYC), summing to 13 min.", "r²SCAN+rVV10 single point, 28 runs: from 15 s (36 atoms, 4 k-points, cell with vacuum) to 3.7 min (54 atoms, 45 k-points, cell with vacuum) on 16 vCPUs (AMD EPYC), summing to 47 min.", "r²SCAN+rVV10 single point (18 atoms, 75 k-points): 65 s on 4 vCPUs (Intel Xeon 6975P-C).", "r²SCAN+rVV10 single point (18 atoms, 486 k-points): 6 s on one H100 GPU.", "r²SCAN+rVV10 single point, 3 runs: from 83 s (18 atoms, 495 k-points) to 88 s (36 atoms, 36 k-points, cell with vacuum) on 16 vCPUs (AMD EPYC), summing to 4.3 min.", "r²SCAN+rVV10 relaxation in a fixed cell, 11 runs (cell with vacuum): from 45 s (36 atoms, 8 k-points, 6 steps) to 4.1 min (54 atoms, 18 k-points, 9 steps) on 16 vCPUs (AMD EPYC), summing to 23 min.", "r²SCAN+rVV10 single point with band energies, 3 runs: from 12 s (18 atoms, 40 k-points, bands at 1 k-point) to 5.1 min (72 atoms, 12 k-points, bands at 17 k-points, cell with vacuum) on 16 vCPUs (AMD EPYC), summing to 8.2 min.", "r²SCAN+rVV10 single point with band energies (18 atoms, 32 k-points, bands at 1 k-point): 38 s on 4 vCPUs (Intel Xeon).", "HSE06 single point with band energies (18 atoms, 32 k-points, bands at 5 k-points): 65 s on 32 vCPUs (AMD EPYC).", "HSE06 single point, 5 runs (36 atoms, cell with vacuum): from 99 s (4 k-points) to 6.1 min (8 k-points) on 16 vCPUs (AMD EPYC), summing to 20 min.", "r²SCAN+rVV10 relaxation in a fixed cell, 2 runs (36 atoms, cell with vacuum): 88 s (8 k-points, 8 steps) and 1.7 min (18 k-points, 5 steps) on 16 vCPUs (AMD EPYC).", "Together these used 32 vCPU-hours and 6 s of an H100.", "These runs were for 6 cuts of its faces together."]}}